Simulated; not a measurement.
{"formula": "Hf2Pt2AlSb", "space_group": "I-42d", "property": "infrared spectrum", "method": {"name": "r²SCAN, from the harmonic vibrations at Γ and the Born charges", "program": "dft", "known_error": "In our tests of r²SCAN on 200 measured infrared and Raman lines of 41 crystals, half of the frequencies were within 1.6% and nine in ten within 7%, soft ones worst, but no intensity was compared with a measurement."}, "notes": ["By symmetry, the optical modes are 2A1 + 4B1, seen in Raman spectra alone; 4B2 + 10E, seen in both Raman and infrared spectra; and 3A2, seen in neither.", "Only a few kinds of bond are examined in naming a mode's motion, so it may also stretch others.", "The lines are at their harmonic, transverse frequencies. Stability away from Γ wasn't calculated. Intensities are areas, averaged over directions and for a mole of the formula as it's written. A relative one has the largest as 100, and is null where symmetry forbids the line. Brackets give the direction of the field that is absorbed. Only the main shares of the kinetic energy are given.", "The values leave out spin–orbit coupling.", "The remaining notes are on the crystal's structure and ground state.", "In an intermetallic compound, boride, carbide or silicide of a transition metal, the gap in r²SCAN can be too wide as well as too narrow.", "With spin–orbit coupling a gap in r²SCAN is usually too narrow, so it needn't be nearer the real one than the gap without."], "values": {"infrared_active_lines": 14, "strongest_line_cm-1": 166, "its_intensity_km_per_mol": 387, "total_intensity_km_per_mol": 1004, "highest_polar_longitudinal_frequency_cm-1": 292, "lines": [{"frequency_cm-1": 95, "symmetry": "E (⊥ c)", "relative_intensity": 2, "raman_active": true, "kinetic_energy": "Pt 48%, Hf 40%"}, {"frequency_cm-1": 100, "symmetry": "E (⊥ c)", "relative_intensity": 0, "raman_active": true, "kinetic_energy": "Pt 56%, Hf 35%"}, {"frequency_cm-1": 102, "symmetry": "B1", "relative_intensity": null, "raman_active": true, "kinetic_energy": "Hf 49%, Sb 32%, Pt 18%"}, {"frequency_cm-1": 108, "symmetry": "E (⊥ c)", "relative_intensity": 0, "raman_active": true, "kinetic_energy": "Hf 63%, Pt 22%"}, {"frequency_cm-1": 114, "symmetry": "A2", "relative_intensity": null, "raman_active": false, "kinetic_energy": "Pt 72%, Hf 28%"}, {"frequency_cm-1": 114, "symmetry": "A1", "relative_intensity": null, "raman_active": true, "kinetic_energy": "Pt 71%, Hf 29%"}, {"frequency_cm-1": 123, "symmetry": "B2 (∥ c)", "relative_intensity": 8, "raman_active": true, "kinetic_energy": "Pt 79%, Sb 21%"}, {"frequency_cm-1": 127, "symmetry": "E (⊥ c)", "relative_intensity": 3, "raman_active": true, "kinetic_energy": "Hf 42%, Pt 30%, Sb 26%"}, {"frequency_cm-1": 135, "symmetry": "E (⊥ c)", "relative_intensity": 2, "raman_active": true, "kinetic_energy": "Hf 53%, Pt 22%, Sb 20%"}, {"frequency_cm-1": 136, "symmetry": "A2", "relative_intensity": null, "raman_active": false, "kinetic_energy": "Pt 78%, Hf 22%"}, {"frequency_cm-1": 139, "symmetry": "B1", "relative_intensity": null, "raman_active": true, "kinetic_energy": "Pt 68%, Hf 28%"}, {"frequency_cm-1": 154, "symmetry": "A1", "relative_intensity": null, "raman_active": true, "kinetic_energy": "Hf 71%, Pt 29%"}, {"frequency_cm-1": 155, "symmetry": "B2 (∥ c)", "relative_intensity": 19, "raman_active": true, "kinetic_energy": "Hf 46%, Sb 38%, Pt 16%"}, {"frequency_cm-1": 161, "symmetry": "A2", "relative_intensity": null, "raman_active": false, "kinetic_energy": "Hf 50%, Pt 50%"}, {"frequency_cm-1": 166, "symmetry": "E (⊥ c)", "relative_intensity": 100, "raman_active": true, "kinetic_energy": "Hf 52%, Pt 45%"}, {"frequency_cm-1": 175, "symmetry": "B2 (∥ c)", "relative_intensity": 37, "raman_active": true, "kinetic_energy": "Pt 61%, Sb 27%", "motion": "stretches Pt–Sb"}, {"frequency_cm-1": 177, "symmetry": "B1", "relative_intensity": null, "raman_active": true, "kinetic_energy": "Sb 67%, Hf 17%", "motion": "stretches Pt–Sb"}, {"frequency_cm-1": 181, "symmetry": "E (⊥ c)", "relative_intensity": 9, "raman_active": true, "kinetic_energy": "Sb 59%, Hf 28%", "motion": "stretches Pt–Sb"}, {"frequency_cm-1": 196, "symmetry": "E (⊥ c)", "relative_intensity": 6, "raman_active": true, "kinetic_energy": "Sb 45%, Hf 33%, Pt 21%", "motion": "stretches Pt–Sb"}, {"frequency_cm-1": 278, "symmetry": "E (⊥ c)", "relative_intensity": 32, "raman_active": true, "kinetic_energy": "Al 93%"}, {"frequency_cm-1": 284, "symmetry": "B2 (∥ c)", "relative_intensity": 19, "raman_active": true, "kinetic_energy": "Al 96%"}, {"frequency_cm-1": 289, "symmetry": "E (⊥ c)", "relative_intensity": 22, "raman_active": true, "kinetic_energy": "Al 90%"}, {"frequency_cm-1": 304, "symmetry": "B1", "relative_intensity": null, "raman_active": true, "kinetic_energy": "Al 93%"}]}, "structure": {"cell": {"a": 6.266, "c": 12.53}, "sites": [["Hf", "8c", 0, 0, 0.2455], ["Pt", "8d", 0.2393, 0.25, 0.125], ["Al", "4a", 0, 0, 0], ["Sb", "4b", 0, 0, 0.5]], "relaxed_in": "r²SCAN", "starting_structure": "a calculated one from the Open Quantum Materials Database"}, "ground_state": {"method": "r²SCAN", "program": "dft", "energy_above_hull_meV_per_atom": 0, "magnetic_order": "none"}, "notes_on_the_results": {"notes": ["The Born charges, as means over directions and each element's atoms, are 2.61 for Hf, −3.92 for Pt, 1.62 for Al and 1.00 for Sb."]}, "run_times": {"this_property": ["r²SCAN DFPT Γ-point phonons, permittivity and Born charges with their ground state (12 atoms, 5×5×5 k-mesh, further k-points of its own for the field's response): 93 s on 16 vCPUs (AMD EPYC)."]}}